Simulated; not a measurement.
{"material": "β-AlGaO₃/β-Al₀.₂₅Ga₁.₇₅O₃ on β-Al₀.₂₅Ga₁.₇₅O₃(010)", "family": "junctions of β-Ga₂O₃'s alloys", "design": {"substrate": "beta-Al0.25Ga1.75O3", "face": "010", "first": "beta-AlGaO3", "second": "beta-Al0.25Ga1.75O3"}, "junction": "β-AlGaO₃/β-Al₀.₂₅Ga₁.₇₅O₃ on β-Al₀.₂₅Ga₁.₇₅O₃(010)", "structure": "β-gallia", "substrate": "β-Al₀.₂₅Ga₁.₇₅O₃", "face": "(010)", "method": {"program": "dft", "version": "0.2.0 for most permittivities and relaxations of superlattices", "settings": "PAW at 520 eV. Each layer is relaxed in r²SCAN as a strained bulk crystal. Its band edges are those of a dielectric-dependent hybrid, which is PBE0 with its share of exact exchange set once to the inverse of the layer's electronic permittivity in r²SCAN. r²SCAN adds the shifts from a finer k-mesh and from spin–orbit coupling. The potentials at the atoms of an r²SCAN superlattice line up the two layers, whose middles are held while the interfaces relax, and the barriers are the mean of its two interfaces'."}, "check_against_measurements": {"summary": "The barrier for electrons was compared with 10 measured junctions of β-(Al,Ga)₂O₃ on β-Ga₂O₃ (Bhuiyan et al., 2020, 2021 and 2023; Wakabayashi et al., 2018), each a valence offset from photoemission plus measured gaps, with up to 52% Al, which was rounded to eighths. Its mean error was 0.07 eV in a value and 0.12 eV in a change between two junctions, but nine of the ten come from one laboratory and are uncertain by 0.15 to 0.2 eV, and four are on (100), which isn't offered here since its calculated value depends by up to 0.2 eV on where the alloy's cell is cut. The barrier for holes, on which the type of alignment rests, failed its check, and the face's effect, alloys with In or more Al, other substrates and the gaps are unchecked.", "properties": {"barrier for electrons": {"bar": "met", "least_change_taken_as_resolved": "0.2 eV"}}, "failed": {"barrier for holes": "an error in a change of 0.133 eV, against a bar of 0.06 and 0.125 for predicting no change"}}, "warnings": "An alloy is one small ordered cell, the interfaces are undoped, and the atoms don't vibrate. Whether a layer could be grown, or would relax its strain, separate or take another structure, is untested.", "definitions": "The barrier for electrons is the second layer's conduction edge less the first's, and that for holes is the first's valence edge less the second's. Of the four methods, the last is the result, and the only one that the check against measurements speaks of. The substrate only sets the lattice in the plane. Strain is positive under tension, against a lattice that in an alloy is interpolated linearly between calculated ones.", "barriers_from_the_first_layer_into_the_second_eV": {"r²SCAN": {"electrons": -0.769, "holes": 0.179}, "HSE06": {"electrons": -0.738, "holes": 0.14}, "dielectric-dependent hybrid": {"electrons": -0.84, "holes": -0.044}, "that hybrid with spin–orbit coupling": {"electrons": -0.84, "holes": -0.044}}, "calculated_alignment": "between straddling and staggered, as one barrier is under 0.1 eV", "layers": [{"material": "β-AlGaO₃", "is_an_ordered_model_of_an_alloy": true, "strains_along_the_cell_vectors_in_the_plane_percent": [1.24, 1.39], "principal_strains_in_the_plane_percent": [1.22, 1.45], "strain_along_the_growth_percent": -1.38, "mean_bonds_A": {"Al–O": 1.938, "Ga–O in tetrahedra": 1.85}, "electronic_permittivity_r2scan": 3.36, "share_of_exact_exchange": 0.298, "orbitals_of_the_edges_r2scan": {"valence": {"O 2p": 0.981, "Ga 4p": 0.007}, "conduction": {"O 2s": 0.302, "O 2p": 0.06, "Al 3s": 0.197, "Ga 4s": 0.424, "Ga 4p": 0.015}}, "gap_eV": {"r²SCAN": 3.801, "HSE06": 4.948, "dielectric-dependent hybrid": 6.194, "that hybrid with spin–orbit coupling": 6.194}, "structure_before_relaxing_A": {"symbols": ["O", "O", "O", "O", "O", "O", "O", "O", "O", "O", "O", "O", "Al", "Al", "Al", "Al", "Ga", "Ga", "Ga", "Ga"], "cell": [[5.785, 0.0, 0.0], [-2.9179, 11.843862, 0.0], [0.0, 0.0, 2.950434]], "positions": [[0.154896, 1.954237, 0.0], [2.752158, 2.048988, 0.0], [0.039466, 5.874555, 0.0], [2.827633, 5.969306, 0.0], [0.114941, 9.794874, 0.0], [2.712203, 9.889625, 0.0], [4.286583, 0.047375, 1.475217], [1.573892, 3.872943, 1.475217], [4.171153, 3.967694, 1.475217], [-1.304054, 7.876168, 1.475217], [1.293208, 7.970919, 1.475217], [-1.419484, 11.796486, 1.475217], [2.976424, 4.026913, 0.0], [-0.109324, 7.816949, 0.0], [1.349626, 1.895018, 1.475217], [1.517474, 9.948844, 1.475217], [4.336464, 1.065948, 0.0], [-1.469364, 10.777914, 0.0], [-0.010414, 4.855983, 1.475217], [2.877514, 6.987878, 1.475217]]}, "structure_after_relaxing_A": {"symbols": ["O", "O", "O", "O", "O", "O", "O", "O", "O", "O", "O", "O", "Al", "Al", "Al", "Al", "Ga", "Ga", "Ga", "Ga"], "cell": [[5.785, 0.0, 0.0], [-2.9179, 11.843862, 0.0], [0.0, 0.0, 2.932903]], "positions": [[0.199798, 1.932201, 0.0], [2.744019, 2.080499, 0.0], [0.042991, 5.938378, 0.0], [2.824108, 5.905484, -0.0], [0.123081, 9.763363, 0.0], [2.667302, 9.91166, 0.0], [4.283059, -0.016447, 1.466451], [1.582031, 3.841432, 1.466451], [4.126252, 3.989729, 1.466451], [-1.259153, 7.854132, 1.466451], [1.285069, 8.00243, 1.466451], [-1.415959, 11.860309, 1.466451], [2.943689, 4.03186, 0.0], [-0.076589, 7.812002, 0.0], [1.382361, 1.890071, 1.466451], [1.484739, 9.953791, 1.466451], [4.347269, 1.083007, 0.0], [-1.480169, 10.760854, -0.0], [-0.021219, 4.838923, 1.466451], [2.888319, 7.004938, 1.466451]]}}, {"material": "β-Al₀.₂₅Ga₁.₇₅O₃", "is_an_ordered_model_of_an_alloy": true, "strains_along_the_cell_vectors_in_the_plane_percent": [0.0, 0.0], "principal_strains_in_the_plane_percent": [0.0, 0.0], "strain_along_the_growth_percent": -0.18, "mean_bonds_A": {"Al–O": 1.942, "Ga–O": 1.993, "Ga–O in tetrahedra": 1.843}, "electronic_permittivity_r2scan": 3.66, "share_of_exact_exchange": 0.273, "orbitals_of_the_edges_r2scan": {"valence": {"O 2p": 0.985, "Ga 4p": 0.005, "Ga 3d": 0.006}, "conduction": {"O 2s": 0.314, "O 2p": 0.026, "Al 3s": 0.039, "Ga 4s": 0.607, "Ga 4p": 0.013}}, "gap_eV": {"r²SCAN": 3.211, "HSE06": 4.351, "dielectric-dependent hybrid": 5.309, "that hybrid with spin–orbit coupling": 5.31}, "structure_before_relaxing_A": {"symbols": ["O", "O", "O", "O", "O", "O", "O", "O", "O", "O", "O", "O", "Al", "Ga", "Ga", "Ga", "Ga", "Ga", "Ga", "Ga"], "cell": [[5.785, 0.0, 0.0], [-2.9179, 11.843862, 0.0], [0.0, 0.0, 3.023]], "positions": [[0.154896, 1.954237, 0.0], [2.752158, 2.048988, 0.0], [0.039466, 5.874555, 0.0], [2.827633, 5.969306, 0.0], [0.114941, 9.794874, 0.0], [2.712203, 9.889625, 0.0], [4.286583, 0.047375, 1.5115], [1.573892, 3.872943, 1.5115], [4.171153, 3.967694, 1.5115], [-1.304054, 7.876168, 1.5115], [1.293208, 7.970919, 1.5115], [-1.419484, 11.796486, 1.5115], [2.976424, 4.026913, 0.0], [-0.109324, 7.816949, 0.0], [1.349626, 1.895018, 1.5115], [1.517474, 9.948844, 1.5115], [4.336464, 1.065948, 0.0], [-1.469364, 10.777914, 0.0], [-0.010414, 4.855983, 1.5115], [2.877514, 6.987878, 1.5115]]}, "structure_after_relaxing_A": {"symbols": ["O", "O", "O", "O", "O", "O", "O", "O", "O", "O", "O", "O", "Al", "Ga", "Ga", "Ga", "Ga", "Ga", "Ga", "Ga"], "cell": [[5.785, 0.0, 0.0], [-2.9179, 11.843862, 0.0], [0.0, 0.0, 3.017484]], "positions": [[0.157082, 1.990999, 0.0], [2.77587, 2.116999, 0.0], [0.026928, 5.853687, 0.0], [2.831387, 5.894978, 0.0], [0.114387, 9.785463, 0.0], [2.722528, 9.902598, 0.0], [4.29579, 0.057468, 1.508742], [1.608932, 3.893944, 1.508742], [4.114843, 3.992403, 1.508742], [-1.323788, 7.848258, 1.508742], [1.297678, 7.954128, 1.508742], [-1.413045, 11.827394, 1.508742], [2.962351, 4.040322, 0.0], [-0.109235, 7.778723, 0.0], [1.374997, 1.91109, 1.508742], [1.513877, 9.958215, 1.508742], [4.33982, 1.100389, 0.0], [-1.459147, 10.781283, 0.0], [-0.02691, 4.808947, 1.508742], [2.86665, 6.941329, 1.508742]]}}], "superlattice": {"thicknesses_A": {"β-Al₀.₂₅Ga₁.₇₅O₃": 10.6, "β-AlGaO₃": 10.3}, "atoms_held": [2, 5, 9, 12, 16, 19, 22, 25, 29, 32, 36, 39, 44, 47, 50, 53, 58, 61, 64, 67, 71, 74, 78, 81, 85, 88, 93, 96, 100, 103, 107, 110, 113, 116, 121, 124, 127, 130, 135, 138], "structure_before_relaxing_A": {"symbols": ["O", "O", "O", "O", "O", "O", "O", "O", "O", "O", "O", "O", "O", "O", "O", "O", "O", "O", "O", "O", "O", "O", "O", "O", "O", "O", "O", "O", "O", "O", "O", "O", "O", "O", "O", "O", "O", "O", "O", "O", "O", "O", "Al", "Al", "Al", "Al", "Ga", "Ga", "Ga", "Ga", "Ga", "Ga", "Ga", "Ga", "Ga", "Ga", "Ga", "Ga", "Ga", "Ga", "Ga", "Ga", "Ga", "Ga", "Ga", "Ga", "Ga", "Ga", "Ga", "Ga", "O", "O", "O", "O", "O", "O", "O", "O", "O", "O", "O", "O", "O", "O", "O", "O", "O", "O", "O", "O", "O", "O", "O", "O", "O", "O", "O", "O", "O", "O", "O", "O", "O", "O", "O", "O", "O", "O", "O", "O", "O", "O", "Al", "Al", "Al", "Al", "Al", "Al", "Al", "Al", "Al", "Al", "Al", "Al", "Al", "Al", "Ga", "Ga", "Ga", "Ga", "Ga", "Ga", "Ga", "Ga", "Ga", "Ga", "Ga", "Ga", "Ga", "Ga"], "cell": [[5.785, 0.0, 0.0], [-2.9179, 11.843862, 0.0], [0.0, 0.0, 20.826354]], "positions": [[0.157082, 1.990999, 0.0], [0.157082, 1.990999, 3.017484], [0.157082, 1.990999, 6.034968], [0.157082, 1.990999, 9.052452], [2.77587, 2.116999, 3.017484], [2.77587, 2.116999, 6.034968], [2.77587, 2.116999, 9.052452], [0.026928, 5.853687, 0.0], [0.026928, 5.853687, 3.017484], [0.026928, 5.853687, 6.034968], [0.026928, 5.853687, 9.052452], [2.831387, 5.894978, 3.017484], [2.831387, 5.894978, 6.034968], [2.831387, 5.894978, 9.052452], [0.114387, 9.785463, 0.0], [0.114387, 9.785463, 3.017484], [0.114387, 9.785463, 6.034968], [0.114387, 9.785463, 9.052452], [2.722528, 9.902598, 3.017484], [2.722528, 9.902598, 6.034968], [2.722528, 9.902598, 9.052452], [4.29579, 0.057468, 1.508742], [4.29579, 0.057468, 4.526226], [4.29579, 0.057468, 7.54371], [1.608932, 3.893944, 1.508742], [1.608932, 3.893944, 4.526226], [1.608932, 3.893944, 7.54371], [1.608932, 3.893944, 10.561194], [4.114843, 3.992403, 1.508742], [4.114843, 3.992403, 4.526226], [4.114843, 3.992403, 7.54371], [-1.323788, 7.848258, 1.508742], [-1.323788, 7.848258, 4.526226], [-1.323788, 7.848258, 7.54371], [-1.323788, 7.848258, 10.561194], [1.297678, 7.954128, 1.508742], [1.297678, 7.954128, 4.526226], [1.297678, 7.954128, 7.54371], [-1.413045, 11.827394, 1.508742], [-1.413045, 11.827394, 4.526226], [-1.413045, 11.827394, 7.54371], [-1.413045, 11.827394, 10.561194], [2.962351, 4.040322, 0.0], [2.962351, 4.040322, 3.017484], [2.962351, 4.040322, 6.034968], [2.962351, 4.040322, 9.052452], [-0.109235, 7.778723, 3.017484], [-0.109235, 7.778723, 6.034968], [-0.109235, 7.778723, 9.052452], [1.374997, 1.91109, 1.508742], [1.374997, 1.91109, 4.526226], [1.374997, 1.91109, 7.54371], [1.513877, 9.958215, 1.508742], [1.513877, 9.958215, 4.526226], [1.513877, 9.958215, 7.54371], [1.513877, 9.958215, 10.561194], [4.33982, 1.100389, 0.0], [4.33982, 1.100389, 3.017484], [4.33982, 1.100389, 6.034968], [4.33982, 1.100389, 9.052452], [-1.459147, 10.781283, 3.017484], [-1.459147, 10.781283, 6.034968], [-1.459147, 10.781283, 9.052452], [-0.02691, 4.808947, 1.508742], [-0.02691, 4.808947, 4.526226], [-0.02691, 4.808947, 7.54371], [2.86665, 6.941329, 1.508742], [2.86665, 6.941329, 4.526226], [2.86665, 6.941329, 7.54371], [2.86665, 6.941329, 10.561194], [0.199798, 1.932201, 12.027646], [0.199798, 1.932201, 14.960549], [0.199798, 1.932201, 17.893452], [2.744019, 2.080499, 12.027646], [2.744019, 2.080499, 14.960549], [2.744019, 2.080499, 17.893452], [2.744019, 2.080499, 0.0], [0.042991, 5.938378, 12.027646], [0.042991, 5.938378, 14.960549], [0.042991, 5.938378, 17.893452], [2.824108, 5.905484, 12.027646], [2.824108, 5.905484, 14.960549], [2.824108, 5.905484, 17.893452], [2.824108, 5.905484, 0.0], [0.123081, 9.763363, 12.027646], [0.123081, 9.763363, 14.960549], [0.123081, 9.763363, 17.893452], [2.667302, 9.91166, 12.027646], [2.667302, 9.91166, 14.960549], [2.667302, 9.91166, 17.893452], [2.667302, 9.91166, 0.0], [1.365159, 11.827415, 10.561194], [1.365159, 11.827415, 13.494097], [1.365159, 11.827415, 16.427], [1.365159, 11.827415, 19.359903], [1.582031, 3.841432, 13.494097], [1.582031, 3.841432, 16.427], [1.582031, 3.841432, 19.359903], [4.126252, 3.989729, 10.561194], [4.126252, 3.989729, 13.494097], [4.126252, 3.989729, 16.427], [4.126252, 3.989729, 19.359903], [-1.259153, 7.854132, 13.494097], [-1.259153, 7.854132, 16.427], [-1.259153, 7.854132, 19.359903], [1.285069, 8.00243, 10.561194], [1.285069, 8.00243, 13.494097], [1.285069, 8.00243, 16.427], [1.285069, 8.00243, 19.359903], [1.501941, 0.016447, 13.494097], [1.501941, 0.016447, 16.427], [1.501941, 0.016447, 19.359903], [2.943689, 4.03186, 12.027646], [2.943689, 4.03186, 14.960549], [2.943689, 4.03186, 17.893452], [-0.076589, 7.812002, 12.027646], [-0.076589, 7.812002, 14.960549], [-0.076589, 7.812002, 17.893452], [-0.076589, 7.812002, 0.0], [1.382361, 1.890071, 10.561194], [1.382361, 1.890071, 13.494097], [1.382361, 1.890071, 16.427], [1.382361, 1.890071, 19.359903], [1.484739, 9.953791, 13.494097], [1.484739, 9.953791, 16.427], [1.484739, 9.953791, 19.359903], [4.347269, 1.083007, 12.027646], [4.347269, 1.083007, 14.960549], [4.347269, 1.083007, 17.893452], [-1.480169, 10.760854, 12.027646], [-1.480169, 10.760854, 14.960549], [-1.480169, 10.760854, 17.893452], [-1.480169, 10.760854, 0.0], [-0.021219, 4.838923, 10.561194], [-0.021219, 4.838923, 13.494097], [-0.021219, 4.838923, 16.427], [-0.021219, 4.838923, 19.359903], [2.888319, 7.004938, 13.494097], [2.888319, 7.004938, 16.427], [2.888319, 7.004938, 19.359903]]}, "structure_after_relaxing_A": {"symbols": ["O", "O", "O", "O", "O", "O", "O", "O", "O", "O", "O", "O", "O", "O", "O", "O", "O", "O", "O", "O", "O", "O", "O", "O", "O", "O", "O", "O", "O", "O", "O", "O", "O", "O", "O", "O", "O", "O", "O", "O", "O", "O", "Al", "Al", "Al", "Al", "Ga", "Ga", "Ga", "Ga", "Ga", "Ga", "Ga", "Ga", "Ga", "Ga", "Ga", "Ga", "Ga", "Ga", "Ga", "Ga", "Ga", "Ga", "Ga", "Ga", "Ga", "Ga", "Ga", "Ga", "O", "O", "O", "O", "O", "O", "O", "O", "O", "O", "O", "O", "O", "O", "O", "O", "O", "O", "O", "O", "O", "O", "O", "O", "O", "O", "O", "O", "O", "O", "O", "O", "O", "O", "O", "O", "O", "O", "O", "O", "O", "O", "Al", "Al", "Al", "Al", "Al", "Al", "Al", "Al", "Al", "Al", "Al", "Al", "Al", "Al", "Ga", "Ga", "Ga", "Ga", "Ga", "Ga", "Ga", "Ga", "Ga", "Ga", "Ga", "Ga", "Ga", "Ga"], "cell": [[5.785, 0.0, 0.0], [-2.9179, 11.843862, 0.0], [0.0, 0.0, 20.826354]], "positions": [[0.178043, 1.956819, -0.038286], [0.157207, 1.98629, 3.013983], [0.157082, 1.990999, 6.034968], [0.191252, 1.970604, 9.10327], [2.772967, 2.118439, 3.012628], [2.77587, 2.116999, 6.034968], [2.759695, 2.107025, 9.091245], [0.037318, 5.925626, 0.031482], [0.030464, 5.864409, 3.0256], [0.026928, 5.853687, 6.034968], [0.029864, 5.861791, 9.036449], [2.837366, 5.905657, 3.011532], [2.831387, 5.894978, 6.034968], [2.829471, 5.899149, 9.045451], [0.110016, 9.748582, -0.027792], [0.114347, 9.780404, 3.013287], [0.114387, 9.785463, 6.034968], [0.11299, 9.78917, 9.048631], [2.722028, 9.886442, 3.010086], [2.722528, 9.902598, 6.034968], [2.735047, 9.894185, 9.051774], [4.292811, 0.05271, 1.51831], [4.29579, 0.057468, 4.526226], [4.303733, 0.066261, 7.546597], [1.602722, 3.892163, 1.509163], [1.608932, 3.893944, 4.526226], [1.606512, 3.889464, 7.546035], [1.588261, 3.845151, 10.542564], [4.123534, 3.992451, 1.515556], [4.114843, 3.992403, 4.526226], [4.114539, 3.979819, 7.543891], [-1.290692, 7.849387, 1.454196], [-1.323788, 7.848258, 4.526226], [-1.325546, 7.849936, 7.544348], [-1.293496, 7.850291, 10.598174], [1.285445, 7.95528, 1.462599], [1.297678, 7.954128, 4.526226], [1.296098, 7.959297, 7.545361], [-1.417146, 11.812016, 1.514381], [-1.413045, 11.827394, 4.526226], [-1.408793, 11.832788, 7.535639], [-1.41156, 11.873267, 10.537215], [2.954075, 4.038715, 0.023191], [2.962496, 4.042518, 3.016728], [2.962351, 4.040322, 6.034968], [2.953295, 4.034972, 9.046622], [-0.115096, 7.7859, 3.003772], [-0.109235, 7.778723, 6.034968], [-0.115294, 7.787038, 9.05796], [1.364068, 1.900229, 1.496502], [1.374997, 1.91109, 4.526226], [1.367727, 1.910087, 7.556859], [1.514609, 9.956495, 1.493767], [1.513877, 9.958215, 4.526226], [1.515769, 9.962803, 7.546886], [1.517283, 9.961646, 10.556867], [4.342146, 1.090009, 0.005807], [4.335913, 1.102859, 3.019886], [4.33982, 1.100389, 6.034968], [4.34978, 1.119948, 9.050404], [-1.462236, 10.775151, 3.022693], [-1.459147, 10.781283, 6.034968], [-1.456199, 10.800478, 9.050655], [-0.025153, 4.835324, 1.509732], [-0.02691, 4.808947, 4.526226], [-0.030967, 4.808013, 7.539107], [2.880056, 6.966456, 1.509761], [2.86665, 6.941329, 4.526226], [2.862916, 6.947025, 7.538714], [2.879409, 6.966063, 10.540324], [0.212164, 1.944967, 12.023973], [0.199798, 1.932201, 14.960549], [0.200569, 1.930106, 17.890226], [2.74698, 2.089447, 12.021727], [2.744019, 2.080499, 14.960549], [2.746678, 2.082997, 17.893786], [2.761323, 2.100776, -0.024023], [0.037958, 5.921362, 12.00962], [0.042991, 5.938378, 14.960549], [0.044537, 5.933102, 17.8988], [2.819759, 5.891224, 12.02272], [2.824108, 5.905484, 14.960549], [2.82572, 5.908474, 17.897622], [2.826772, 5.898869, 0.020546], [0.109612, 9.757946, 12.067324], [0.123081, 9.763363, 14.960549], [0.121161, 9.762857, 17.894762], [2.704875, 9.916333, 12.081652], [2.667302, 9.91166, 14.960549], [2.666991, 9.916575, 17.890622], [2.692433, 9.908906, -0.042728], [1.374576, 11.89171, 10.532274], [1.36819, 11.838094, 13.484133], [1.365159, 11.827415, 16.427], [1.361488, 11.826067, 19.370617], [1.582902, 3.842493, 13.494162], [1.582031, 3.841432, 16.427], [1.584774, 3.848957, 19.363805], [4.117865, 3.992293, 10.534934], [4.126919, 3.986277, 13.488826], [4.126252, 3.989729, 16.427], [4.126849, 4.001268, 19.371081], [-1.257368, 7.835482, 13.499877], [-1.259153, 7.854132, 16.427], [-1.255292, 7.835108, 19.362607], [1.28615, 7.957364, 10.587366], [1.284916, 7.995638, 13.496857], [1.285069, 8.00243, 16.427], [1.285773, 7.992534, 19.361058], [1.509441, 0.029931, 13.498585], [1.501941, 0.016447, 16.427], [1.5063, 0.026279, 19.370773], [2.945899, 4.030827, 12.016958], [2.943689, 4.03186, 14.960549], [2.946599, 4.038755, 17.898762], [-0.079436, 7.797803, 12.038391], [-0.076589, 7.812002, 14.960549], [-0.07746, 7.804538, 17.894491], [-0.079758, 7.796699, 0.00464], [1.394708, 1.909202, 10.555705], [1.385513, 1.898702, 13.498002], [1.382361, 1.890071, 16.427], [1.39002, 1.902209, 19.349356], [1.482092, 9.957048, 13.505831], [1.484739, 9.953791, 16.427], [1.47885, 9.947746, 19.349717], [4.356973, 1.108192, 12.025477], [4.347269, 1.083007, 14.960549], [4.348293, 1.080096, 17.898505], [-1.460441, 10.787429, 12.024376], [-1.480169, 10.760854, 14.960549], [-1.48066, 10.767784, 17.900682], [-1.466465, 10.762207, 0.007129], [-0.022113, 4.816711, 10.541508], [-0.021659, 4.839415, 13.490772], [-0.021219, 4.838923, 16.427], [-0.018128, 4.841707, 19.374136], [2.886673, 6.998126, 13.487688], [2.888319, 7.004938, 16.427], [2.888797, 6.99721, 19.374486]]}}, "run_times": ["r²SCAN relaxation of a strained layer in the DFT code, 2 runs (20 atoms): 40 to 49 s each on 16 vCPUs (AMD EPYC, Intel Xeon).", "r²SCAN bands and permittivity of a strained layer in the DFT code, 2 runs (20 atoms): 56 to 200 s each on 16 vCPUs (AMD EPYC, Intel Xeon).", "r²SCAN, HSE06, dielectric-dependent hybrid and spin–orbit levels of a strained layer in the DFT code, 2 runs (20 atoms): 77 to 144 s each on 16 vCPUs (AMD EPYC).", "r²SCAN relaxation of the superlattice (140 atoms): 95 s on 16 vCPUs (AMD EPYC)."]}